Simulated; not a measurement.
{"material": "amorphous In₇₅Ga₂₅ oxide", "nominal_atomic_percent": {"Ga": 10.0, "In": 30.0, "O": 60.0}, "how_its_cells_were_made": "The learned potential PET-MAD-S 1.6 cooled 6 melts of about 100 atoms (starting temperature 3300 to 3700 K) at 73 to 240 K/ps, with its pressure corrected to DFT's, to 45% of their starting temperature, and then to 300 K in a few ps. VASP, in r²SCAN+rVV10 without spin, then relaxed each glass's atoms and volume at 0 K. Springs kept the hot anions from pairing. So fast a quench leaves more disorder than a real glass has, and the composition may really crystallise or unmix.", "cell": "Number 4 of 6. One cell's values scatter about the glass's.", "atoms_in_the_cell": {"Ga": 10, "In": 30, "O": 60}, "structure": {"method": "A learned potential's quench, last relaxed in r²SCAN+rVV10 by our DFT code.", "cubic_cell_side_angstrom": 10.886, "positions_angstrom": {"Ga": [[3.44, 5.42, 8.21], [8.23, 0.88, 2.85], [10.12, 9.13, 4.29], [3.56, 4.09, 10.88], [1.66, 0.62, 5.17], [5.91, 10.46, 8.07], [4.94, 2.32, 8.71], [4.83, 8.2, 5.93], [3.84, 8.29, 9.06], [9.98, 8.4, 1.24]], "In": [[5.53, 4.15, 3.0], [10.39, 5.86, 3.64], [3.94, 2.65, 5.83], [6.8, 4.83, 10.8], [1.96, 8.31, 2.82], [9.2, 3.37, 1.47], [1.56, 8.51, 6.62], [1.15, 3.91, 7.34], [10.27, 2.57, 4.99], [6.7, 7.03, 8.26], [8.59, 3.23, 8.47], [0.5, 0.3, 2.24], [0.99, 8.9, 9.84], [3.01, 5.78, 4.66], [9.84, 6.19, 6.43], [8.74, 9.39, 7.35], [9.43, 6.11, 9.59], [3.85, 10.17, 0.57], [9.4, 0.55, 10.56], [1.59, 1.89, 10.58], [2.85, 2.35, 2.75], [4.68, 7.15, 1.66], [7.01, 1.57, 5.79], [1.32, 5.66, 0.9], [7.26, 7.71, 4.1], [7.02, 4.83, 5.97], [0.37, 0.59, 7.83], [6.92, 8.79, 0.19], [5.98, 1.61, 0.46], [5.03, 10.58, 3.45]], "O": [[9.08, 1.22, 8.66], [3.14, 7.8, 5.32], [0.12, 7.57, 5.4], [5.76, 9.08, 4.65], [4.26, 3.79, 7.7], [8.84, 7.29, 7.87], [3.46, 3.83, 4.11], [1.01, 9.79, 4.03], [2.14, 3.68, 1.16], [4.88, 6.1, 3.53], [10.74, 7.2, 10.77], [0.73, 9.27, 1.28], [10.55, 0.72, 5.84], [4.69, 9.12, 7.54], [1.01, 1.73, 3.68], [6.71, 7.78, 2.07], [0.49, 0.07, 9.95], [5.76, 10.61, 1.36], [9.5, 10.45, 2.94], [8.42, 5.94, 4.76], [8.44, 3.02, 6.31], [6.77, 0.78, 3.9], [10.85, 4.56, 5.29], [8.62, 8.89, 5.27], [5.94, 3.39, 5.01], [10.42, 5.03, 1.77], [1.88, 2.35, 6.16], [3.68, 2.41, 10.14], [10.28, 4.89, 8.03], [2.38, 5.45, 6.68], [2.41, 5.01, 9.72], [9.01, 2.48, 3.39], [3.8, 9.15, 2.46], [7.06, 9.1, 8.88], [2.02, 10.53, 6.7], [10.72, 9.34, 7.93], [4.83, 2.48, 1.97], [7.35, 4.96, 8.0], [7.29, 10.75, 6.88], [10.64, 1.84, 0.9], [2.89, 9.77, 9.74], [8.0, 1.41, 1.05], [4.91, 8.36, 10.72], [6.4, 3.01, 9.77], [9.74, 7.76, 2.92], [1.54, 6.29, 3.25], [2.12, 7.65, 8.46], [8.89, 4.18, 10.35], [3.54, 0.93, 4.37], [2.65, 7.21, 1.02], [5.4, 0.54, 9.54], [7.49, 6.72, 10.3], [8.89, 9.46, 0.23], [6.16, 6.86, 6.15], [0.81, 2.46, 8.75], [4.69, 6.63, 8.68], [4.86, 5.14, 0.72], [5.23, 1.43, 7.04], [7.29, 4.25, 1.85], [2.43, 0.75, 1.33]]}}, "density": {"method": "The volume that VASP's r²SCAN+rVV10 gave after the learned potential's quench.", "known_error": "It was 4% from the measured density (root mean square) in 45 oxide glasses and dense films.", "g_per_cm3": 6.57}, "thermal_conductivity": {"method": "Calculated by the harmonic theory of Allen and Feldman, in r²SCAN+rVV10 without spin, by our plane-wave PAW DFT code. That relaxed the cell's atoms again at its volume, to 0.003 eV/Å, and found its force constants by perturbation theory, at 500 eV and Γ. They were interpolated to 4×4×4 wavevectors, with the long-ranged forces of the Born charges. A mode's diffusivity sums its couplings to the others by the heat flux, and we gave that sum's delta function a Gaussian's standard deviation of 1 meV, which is four spacings of the lower half of the modes. The modes have Bose–Einstein statistics, and the structure is frozen at every temperature. Anharmonicity, the long free paths of sound waves, any electrons' heat and a film's interfaces are left out.", "known_error": "It usually reads low, and it failed its check on films. For about 55 bulk oxide glasses at room temperature, it gave a median 0.8 of the measured value, and 0.65 to 1.1 for eight in ten. About a quarter of those were measured as diffusivities, which we multiplied by our own heat capacities. For 19 oxide and nitride films the median was 0.8 too, but that range was 0.5 to 1.6, and it predicted the changes between one laboratory's films no better than assuming none. In–Zn and In–Ga–Zn oxides read 0.45 to 0.75, and no oxide of Hf or Zr could be checked. Other temperatures are nearly unchecked, and the cold values can be much lower still, as Si₃N₄'s was at 100 K.", "at_300_k_w_per_m_k": 0.794, "along_x_y_and_z_at_300_k_w_per_m_k": [0.775, 0.786, 0.822], "by_temperature_w_per_m_k": {"100 K": 0.453, "150 K": 0.59, "200 K": 0.684, "250 K": 0.749, "300 K": 0.794, "400 K": 0.848, "500 K": 0.877, "600 K": 0.894}}, "dielectric_response": {"method": "Perturbation theory in r²SCAN+rVV10 by our DFT code, on a shifted 2×2×2 mesh, with the ions' part from the harmonic modes at Γ. One soft mode can dominate that part in a cell.", "known_error": "These weren't themselves checked against measurements. In 356 oxide cells both constants were a median 2% above those of a method in VASP, whose static constant erred by about 25% against measured oxides. That one was 1.6 to 1.8 times too high for five of nine films with much La or Zr, and only 0.4 to 0.6 of the four highest measured constants, those of Nb₂O₅, SrTa₂O₆, LaLuO₃ and a bismuth borate.", "electronic_dielectric_constant": 4.35, "static_dielectric_constant": 17.2, "mean_born_charges_e": {"Ga": 2.95, "In": 3.26, "O": -2.12}}, "notes_on_the_results": {"remarks": ["1 of the 6 melts showed Bragg peaks at first, and ended amorphous only when cooled again, faster."]}, "run_times": ["r²SCAN+rVV10 relaxation, perturbation theory with a field and Allen–Feldman sums in our DFT code (100 atoms): 675 s on 16 vCPUs (AMD EPYC)."]}